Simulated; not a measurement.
{"formula": "AlSiPS", "space_group": "P3m1", "property": "band gap", "method": {"name": "HSE06, without phonons or spin–orbit coupling, but for the values that name the coupling", "program": "dft", "known_error": "In our tests on 150 semiconductors to which it gave 1 to 4 eV, HSE06 missed the measured gap by 0.3 eV on average, and was up to about 1 eV too narrow in ionic ones."}, "notes": ["HSE06's band edges were sought on its k-mesh, at points where the ground state's bands lie at or near their edges, and where its own levels pointed to a narrower gap. So a place that symmetry doesn't fix is usually taken from those bands, and is only rough.", "Coordinates of k are in the reciprocal axes of the conventional cell."], "values": {"band_gap_eV": 1.7, "gap_type": "indirect", "valence_top_at": "A", "conduction_bottom_at": "L", "least_direct_gap_eV": 2.75, "least_direct_gap_at": "near k = (0.32, 0, 0.21)", "band_gap_with_spin_orbit_eV": 1.7}, "structure": {"cell": {"a": 3.554, "c": 7.82}, "sites": [["Al", "1a", 0, 0, 0], ["Si", "1a", 0, 0, 0.3121], ["P", "1b", "1/3", "2/3", 0.4399], ["S", "1c", "2/3", "1/3", 0.8691]], "relaxed_in": "r²SCAN+rVV10", "starting_structure": "a calculated one from the Alexandria database"}, "ground_state": {"method": "r²SCAN+rVV10", "program": "dft", "energy_above_hull_meV_per_atom": 110, "band_gap_eV": 1.25, "magnetic_order": "none"}, "notes_on_the_results": {"notes": ["Spin–orbit coupling doesn't change the gap in r²SCAN on this structure, and so is taken not to change HSE06's."]}, "run_times": {"this_property": ["HSE06 single point with band energies (4 atoms, 243 k-points, bands at 4 k-points): 14 s on 16 vCPUs (AMD EPYC).", "r²SCAN single point, 2 runs (4 atoms): 4 s (144 k-points) and 5 s (540 k-points) on 4 vCPUs (AMD EPYC).", "r²SCAN single point with band energies, 4 runs (4 atoms, 144 k-points): from 4 s (bands at 15 k-points) to 9 s (bands at 102 k-points) on 4 vCPUs (AMD EPYC), summing to 24 s.", "r²SCAN+SOC single point with band energies (4 atoms, 144 k-points, with a search for the band edges over many further k-points): 8 s on 16 vCPUs (AMD EPYC).", "Together these used 8.1 vCPU-minutes.", "Of these, the runs added for a study of the band edges with spin–orbit coupling (methods run: r²SCAN, r²SCAN+SOC) used 4.3 vCPU-minutes.", "A calculation may also rest on runs that weren't added for it."]}}